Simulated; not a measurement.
{"formula": "La4Ir2Te", "space_group": "R-3m", "property": "Bader charges", "method": {"name": "r²SCAN+rVV10, with Bader's analysis of the density", "program": "our DFT code", "known_error": "In our tests on over 100 crystals, our DFT code's and VASP's mean charges of an element differed by 0.01 e in the median, and by about 0.3 e at most, in perchlorates, where our DFT code's match a calculation with all the electrons."}, "notes": ["Sites are numbered by element in the order of the structure's list, and are given only where an element's atoms differ by 0.05 e or more.", "A Bader charge is not an oxidation state: in a salt it's usually smaller, and in an alloy it also counts how the atoms share the space.", "Our own script averages the atoms' charges, and gives any maximum of the density on a bond between two like atoms of a non-metal or metalloid to those atoms.", "Electrons between the atoms, as in an electride, count as an atom's unless the density has a maximum there.", "The values leave out spin–orbit coupling."], "structure": {"cell": {"a": 4.263, "c": 41.786}, "sites": [["La", "6c", 0, 0, 0.1259], ["La", "6c", 0, 0, 0.2804], ["Ir", "6c", 0, 0, 0.4255], ["Te", "3a", 0, 0, 0]], "relaxed_in": "r²SCAN+rVV10", "starting_structure": "a calculated one from the Alexandria database"}, "values": {"mean_charges_e": {"La": 1.28, "Ir": -1.94, "Te": -1.24}, "charges_of_unlike_sites_e": {"La1": 1.03, "La2": 1.53}, "mean_basin_volumes_Å3": {"La": 27.4, "Ir": 34.3, "Te": 41.2}}, "ground_state": {"method": "r²SCAN+rVV10", "program": "our DFT code", "energy_above_hull_meV_per_atom": 24, "magnetic_order": "none"}, "run_times": {"this_property": ["Our DFT code, r²SCAN+rVV10 single point with Bader charges (7 atoms, 432 k-points): 23 s on 4 vCPUs (AMD EPYC)."]}}